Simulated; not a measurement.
{"formula": "WOCl4", "space_group": "I4", "property": "the cohesive energy", "method": {"name": "diffusion Monte Carlo on cohesion, starting from the crystal as relaxed in r²SCAN+rVV10", "program": "QMCPACK 4.4.0; Quantum ESPRESSO 7.5", "as_run": ["QMCPACK calculated the energy by diffusion Monte Carlo, with the nodes of LDA's orbitals, for the structure that r²SCAN+rVV10 relaxed, and moved no atom."], "by_quantity": ["cohesive energy: diffusion Monte Carlo"], "in_general": "Fixed-node diffusion Monte Carlo on LDA's orbitals with ccECP pseudopotentials, extrapolated from two supercells and two time steps, without vibrations or spin–orbit coupling. In our tests this set-up missed twelve simple crystals' measurements without zero-point energy (Goldzak et al., 2022) by 0.05 eV per atom on average and 0.12 at most. r²SCAN's average was 0.06. This set-up missed some compounds of Ti or later groups' metals by up to 0.8. Quantum ESPRESSO gives the crystal's orbitals and size corrections, and QMCPACK its energy. The free atoms are QMCPACK's on PySCF's orbitals, or PySCF's alone for H, Li, Be, Na and Mg. Our own scripts extrapolate the energies.", "caveats": ["In our tests, compounds of Nb, Mo, Rh, Pd, W and Pt were bound too weakly, by up to 1.5 eV for each such atom, so the cohesive energy of WOCl₄ may be up to 0.25 eV per atom too low, beyond its error.", "Spin–orbit coupling, which is left out, lowers the free atoms by about 0.08 eV per atom, by measured or calculated levels, so the cohesive energy of WOCl₄ is too high by up to about that much, here and in a functional alike.", "The error is that of the walks' statistics and of the extrapolation from two supercells to an endless crystal, with an allowance for the fixed nodes and the pseudopotentials. That allowance, 0.06 eV per atom, mostly cancels between two forms of one formula. But a run scatters by about 0.02, or about its statistical error where that is larger, and such scatter doesn't cancel."]}, "notes": ["QMCPACK calculated the energy by diffusion Monte Carlo, with the nodes of LDA's orbitals, for the structure that r²SCAN+rVV10 relaxed, and moved no atom.", "The error is that of the walks' statistics and of the extrapolation from two supercells to an endless crystal, with an allowance for the fixed nodes and the pseudopotentials. That allowance, 0.06 eV per atom, mostly cancels between two forms of one formula. But a run scatters by about 0.02, or about its statistical error where that is larger, and such scatter doesn't cancel. The statistical error is a chosen aim, which longer walks would lower."], "values": {"cohesive_energy_by_diffusion_Monte_Carlo_in_eV_per_atom": 3.9, "correction_by_diffusion_Monte_Carlo_to_the_cohesive_energy_in_eV_per_atom": null}, "structure": {"cell": {"a": 8.429, "c": 3.901}, "sites": [["W", "2a", 0, 0, 0], ["O", "2a", 0, 0, 0.4438], ["Cl", "8c", 0.0705, 0.7396, 0.9256]], "relaxed_in": "r²SCAN+rVV10", "starting_structure": "a measured one from the Crystallography Open Database"}, "notes_on_the_results": {"notes": ["Cohesive energy by diffusion Monte Carlo: 3.90 ± 0.09 eV per atom, from free atoms with the same pseudopotentials, without zero-point motion.", "r²SCAN+rVV10 itself gives 4.19 eV per atom. The difference, −0.29, doesn't count as a correction, since this set-up may have a larger error for such a compound.", "The walks were in supercells of 12 and 36 atoms at a time step of 0.025 Ha⁻¹, and in the smaller at 0.05 too. Their cohesive energies were first corrected in LDA, by +0.028 and +0.001 eV per atom for their k-points, and by −0.502 and −0.167 for their size, after Kwee, Zhang and Krakauer (2008). The extrapolation to an endless crystal then changes the larger's by +0.035, and that to no time step by −0.034. The walks' statistics alone give an error of 0.039. In our tests, compounds of Nb, Mo, Rh, Pd, W and Pt were bound too weakly, by up to 1.5 eV for each such atom, so the cohesive energy of WOCl₄ may be up to 0.25 eV per atom too low, beyond its error. Spin–orbit coupling, which is left out, lowers the free atoms by about 0.08 eV per atom, by measured or calculated levels, so the cohesive energy of WOCl₄ is too high by up to about that much, here and in a functional alike."], "on_the_method": {"uncertainty_of_the_calculation": {"cohesive energy": "0.09 eV per atom"}}}, "run_times": {"this_calculation": ["Quantum ESPRESSO, LDA ground states without and with the KZK finite-size correction (6 atoms, 96 k-points, 420 Ry cutoff): 7.2 min on 16 vCPUs (AMD EPYC)."]}}